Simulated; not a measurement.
{"formula": "PtAuF6", "space_group": "C2/c", "property": "orbital make-up of the electronic states", "method": {"name": "r²SCAN, with Löwdin's projections of the states", "program": "our DFT code", "known_error": "In our tests on 61 crystals, our DFT code and VASP agreed within 0.05 eV on a centre and 1 point on a share nine times in ten, but another choice of orbitals often changes a share by 10 to 60% of itself, and typically moves a centre by 0.1 eV, or by 0.3 for an early metal's d and 0.7 for a metal's p."}, "notes": ["Our DFT code projects the states on free atoms' orbitals, made orthogonal by Löwdin's method, and our own script averages over energy, so counts and shares are approximate.", "A shell's centre is the mean energy of the middle 80% of its filled states, over all its element's atoms, and its marks are the means around their 10% and 90% points. Its count includes its share of the bonds, so a formally empty shell has one too.", "What a shell has below the lowest energy that is counted, as in the 2s bands of N, O and F, is left out, so its count can be short.", "Energies are from the valence-band top, and states are counted down to −12 eV. A shell may have gaps between its marks, so its centre is a mean and needn't be a level. Weight in a distant band can pull a mark far out, and the centre too.", "The shares of the highest filled and the lowest empty state are means over any states that are degenerate with them. Those within 0.3 eV can differ, since a flatter band nearby can outweigh that state.", "The rest of the states lies in shells that aren't named, such as most elements' outer s, or in no orbital, as between the atoms. Most metals' empty p shells aren't projected on, so their neighbours' counts and shares take in part of that weight.", "These states are calculated without spin–orbit coupling, which would split Au 5d and Pt 5d.", "The remaining notes are on the crystal's structure and ground state.", "r²SCAN can choose the wrong magnetic order, or give one to a crystal that really has none."], "caution": "The crystal's structure or ground state is in some doubt; see the notes after the results.", "values": {"filled_shells": {"Pt 5d": {"electrons_per_atom": 7.4, "centre_eV": -3.66, "lower_mark_eV": -6.9, "upper_mark_eV": -0.4}, "Au 5d": {"electrons_per_atom": 9.2, "centre_eV": -2.21, "lower_mark_eV": -5.1, "upper_mark_eV": -0.8}, "F 2p": {"electrons_per_atom": 5.5, "centre_eV": -4.02, "lower_mark_eV": -6.5, "upper_mark_eV": -1.3}}, "shares_within_0.3_eV_of_the_valence_band_top_percent": {"F 2p": 46, "Pt 5d": 33, "Au 5d": 19, "the rest": 2}, "shares_within_0.3_eV_of_the_conduction_band_bottom_percent": {"Au 5d": 61, "F 2p": 29, "Pt 5d": 6, "the rest": 4}, "shares_of_the_highest_filled_state_percent": {"F 2p": 46, "Au 5d": 27, "Pt 5d": 26, "the rest": 1}, "shares_of_the_lowest_empty_state_percent": {"Au 5d": 68, "F 2p": 28, "the rest": 5}, "other_spins_edge_below_the_valence_band_top_eV": 0.22, "other_spins_edge_above_the_conduction_band_bottom_eV": 1.78, "top_and_bottom_have_opposite_spins": false}, "structure": {"cell": {"a": 9.274, "b": 6.351, "c": 8.252, "beta": 96.72}, "sites": [["Pt", "4c", 0.25, 0.25, 0], ["Au", "4e", 0, 0.0134, 0.25], ["F", "8f", 0.0794, 0.305, 0.1082], ["F", "8f", 0.1473, 0.3067, 0.7867], ["F", "8f", 0.1635, 0.0279, 0.4555]], "relaxed_in": "r²SCAN", "starting_structure": "a calculated one from the Alexandria database"}, "ground_state": {"method": "r²SCAN", "program": "our DFT code", "energy_above_hull_meV_per_atom": 75, "magnetic_order": "ferromagnetic", "kind_of_order_is_decided_in_this_method": false}, "notes_on_the_results": {"notes": ["The remaining notes are on the crystal's structure and ground state.", "Started from a learned potential's guess instead, DFT relaxes the crystal into another form, with space group Cccm and 14.77 Å³ per atom, which is 25 meV per atom lower.", "The crystal lies 75 meV per atom above another structure of this formula, one built by analogy with a form of CuPtF₆, in space group P-1.", "The magnetic order is undecided, since the lowest states are too close to rank with confidence.", "The gap depends on the order: in r²SCAN and on the same k-points, another state, with opposed spins and no net moment, has a gap that is 0.08 eV wider.", "Without a U, the gap in r²SCAN of a compound with moments on an open d shell can be several times too narrow."]}, "run_times": {"this_property": ["Our DFT code, r²SCAN single point with density of states (16 atoms, 144 k-points, 847-point k-mesh for the density of states, spin-polarised): 54 s on 16 vCPUs (AMD EPYC)."]}}